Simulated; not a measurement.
{"formula": "Ni2P2O7", "space_group": "P2_1/c", "property": "electric field gradients and quadrupole couplings", "method": {"name": "r²SCAN+U (U = 2.4 eV on Ni)", "program": "our DFT code", "known_error": "In our tests on 74 crystals, none a known magnet or with a U, 83 quadrupole couplings lay typically 10% from the measured ones, but small ones can be far off, and in four salts with nearly degenerate d orbitals Fe's Mössbauer splittings were mostly 1.6 to 3 times too large."}, "notes": ["The gradients are for atoms at rest. Vzz is the tensor's principal value of largest size. A coupling is the size of eQVzz/h, for the isotope's tabulated quadrupole moment Q (Stone, IAEA, INDC(NDS)-0833, 2021). A site's number counts its element's sites in the structure's order.", "The gradients are those of the magnetic state, whose order, uneven filling of the orbitals or slight distortion can give a site a gradient or an asymmetry that the structure's symmetry forbids. Where it makes a site's atoms differ, the largest is given. An NQR line leaves out the hyperfine field of that order, which would split it.", "The remaining notes are on the crystal's structure and ground state.", "In our tests on oxides of divalent Mn or Ni, the gap in r²SCAN with a U was mostly too narrow, by up to 1.8 eV.", "r²SCAN+U can choose the wrong magnetic order, or give one to a crystal that really has none."], "caution": "Some of these results are doubtful; see the notes after them.", "structure": {"cell": {"a": 6.947, "b": 8.281, "c": 8.991, "beta": 113.72}, "sites": [["Ni", "4e", 0.1937, 0.0589, 0.322], ["Ni", "4e", 0.2696, 0.0744, 0.8911], ["P", "4e", 0.0297, 0.7251, 0.9659], ["P", "4e", 0.4395, 0.7294, 0.2563], ["O", "4e", 0.0243, 0.0883, 0.6581], ["O", "4e", 0.0523, 0.6116, 0.396], ["O", "4e", 0.1217, 0.2357, 0.4495], ["O", "4e", 0.2499, 0.6666, 0.0956], ["O", "4e", 0.3784, 0.2383, 0.2981], ["O", "4e", 0.3824, 0.6122, 0.8073], ["O", "4e", 0.4766, 0.5942, 0.3802]], "relaxed_in": "r²SCAN+U (U = 2.4 eV on Ni)", "starting_structure": "a calculated one from the Materials Project"}, "values": {"sites": {"Ni1": {"Vzz_1e21_V_per_m2": 7.38, "asymmetry": 0.22, "isotope": "61Ni", "quadrupole_coupling_size_MHz": 28.9, "highest_NQR_line_MHz": 14.6}, "Ni2": {"Vzz_1e21_V_per_m2": -2.15, "asymmetry": 0.48, "isotope": "61Ni", "quadrupole_coupling_size_MHz": 8.42, "highest_NQR_line_MHz": 4.37}, "P1": {"Vzz_1e21_V_per_m2": 4.96, "asymmetry": 0.09}, "P2": {"Vzz_1e21_V_per_m2": 6.03, "asymmetry": 0.3}, "O1": {"Vzz_1e21_V_per_m2": 9.68, "asymmetry": 0.64, "Vzz_axis": "towards a neighbouring P", "isotope": "17O", "quadrupole_coupling_size_MHz": 5.99, "highest_NQR_line_MHz": 1.68}, "O2": {"Vzz_1e21_V_per_m2": 9.17, "asymmetry": 0.91, "Vzz_axis": "towards a neighbouring P", "isotope": "17O", "quadrupole_coupling_size_MHz": 5.67, "highest_NQR_line_MHz": 1.52}, "O3": {"Vzz_1e21_V_per_m2": 9.49, "asymmetry": 0.59, "Vzz_axis": "towards a neighbouring P", "isotope": "17O", "quadrupole_coupling_size_MHz": 5.88, "highest_NQR_line_MHz": 1.66}, "O4": {"Vzz_1e21_V_per_m2": 13.8, "asymmetry": 0.35, "Vzz_axis": "at 19° to its shortest bond (to P)", "isotope": "17O", "quadrupole_coupling_size_MHz": 8.55, "highest_NQR_line_MHz": 2.51}, "O5": {"Vzz_1e21_V_per_m2": 9.59, "asymmetry": 0.69, "Vzz_axis": "towards a neighbouring P", "isotope": "17O", "quadrupole_coupling_size_MHz": 5.94, "highest_NQR_line_MHz": 1.65}, "O6": {"Vzz_1e21_V_per_m2": 10.4, "asymmetry": 0.32, "Vzz_axis": "towards a neighbouring P", "isotope": "17O", "quadrupole_coupling_size_MHz": 6.41, "highest_NQR_line_MHz": 1.89}, "O7": {"Vzz_1e21_V_per_m2": 9.3, "asymmetry": 0.93, "Vzz_axis": "towards a neighbouring P", "isotope": "17O", "quadrupole_coupling_size_MHz": 5.76, "highest_NQR_line_MHz": 1.54}}}, "ground_state": {"method": "r²SCAN+U", "program": "our DFT code", "energy_above_hull_meV_per_atom": 0, "magnetic_order": "ferrimagnetic", "kind_of_order_is_decided_in_this_method": false}, "notes_on_the_results": {"notes": ["By Löwdin's projections, O1's p orbital along the axis of Vzz holds 1.57 electrons, and the two across it 1.80 each on average; O4's p orbital along the axis of Vzz holds 1.49 electrons, and the two across it 1.82 each on average; O6's p orbital along the axis of Vzz holds 1.58 electrons, and the two across it 1.80 each on average. These counts move charge from anions to cations, so they compare only between sites with like neighbours, and to about 0.03 electron. In our tests such counts followed large changes of a gradient, but not always those of about 10%.", "The gradient at Ni1 and Ni2 is less sure than the known error says. In our repeats of gradients over 0.3 × 10²¹ V/m² that passed our other checks, our DFT code's and VASP's sizes differed by over a quarter at 17 of 48 sites of Ni and 12 of 44 of Ir, against 4% of all others.", "Where the asymmetry is near 1, Vzz's sign and axis say little.", "The remaining notes are on the crystal's structure and ground state.", "The magnetic order is undecided, since the lowest states are too close to rank with confidence."]}, "run_times": {"this_property": ["Our DFT code, r²SCAN+U single point with electric field gradients (44 atoms, 96 k-points, spin-polarised): 4.3 min on 16 vCPUs (AMD EPYC).", "Our DFT code, r²SCAN+U single point (44 atoms, 96 k-points, spin-polarised): 5.9 min on 16 vCPUs (AMD EPYC).", "Together these used 2.7 vCPU-hours."]}}